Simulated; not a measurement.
{"formula": "CaPdZn2Si", "space_group": "Imm2", "property": "plasma frequency and Fermi velocity", "method": {"name": "r²SCAN", "program": "The DFT code and BoltzTraP2 26.3.1", "known_error": "In our tests on 28 metals, its plasma frequencies missed the measured ones by 13% in the median and were mostly too high, most of all in the magnets Fe and FeSn, at 1.7 and 2.6 times the measured."}, "notes": ["BoltzTraP2 interpolated the bands from 980 irreducible k-points. The sums over the Fermi surface are at 300 K, without spin–orbit coupling. The plasma frequency is Drude's, unscreened. All electrons are taken to have one mean free path λ, which isn't calculated. Correlations that make electrons heavier are left out."], "values": {"plasma_frequency_eV": 5.66, "rms_fermi_velocity_1e5_m_per_s": 6.92, "resistivity_times_mean_free_path_1e-16_ohm_m2": 11.4, "lowest_plasma_frequency_eV": 5.09, "highest_plasma_frequency_eV": 5.99, "resistivity_times_mean_free_path_along_best_axis_1e-16_ohm_m2": 10.3, "resistivity_times_mean_free_path_along_worst_axis_1e-16_ohm_m2": 12.4}, "structure": {"cell": {"a": 4.16, "b": 4.18, "c": 10.331}, "sites": [["Ca", "2a", 0, 0, 0], ["Pd", "2b", 0, 0.5, 0.2627], ["Zn", "2a", 0, 0, 0.6149], ["Zn", "2b", 0, 0.5, 0.753], ["Si", "2a", 0, 0, 0.38]], "relaxed_in": "r²SCAN", "starting_structure": "a calculated one from the Alexandria database"}, "ground_state": {"method": "r²SCAN", "program": "dft", "energy_above_hull_meV_per_atom": 60, "magnetic_order": "none"}, "notes_on_the_results": {"notes": ["The plasma frequency is 5.99 eV along c, 5.86 along b and 5.09 along a, with a root mean square of 5.66. On their own k-mesh, these sums have 0.46 states per eV and atom at the Fermi level.", "The resistivity times λ is 10.3 × 10⁻¹⁶ Ω m² along b, 11.6 along c and 12.4 along a, with a harmonic mean of 11.4."]}, "run_times": {"this_property": ["r²SCAN single point with band energies, 4 runs (5 atoms, 480 k-points): from 18 s (bands at 152 k-points) to 29 s (bands at 320 k-points) on 4 vCPUs (AMD EPYC), summing to 93 s.", "r²SCAN single point with band energies (5 atoms, 480 k-points, bands at 980 k-points): 13 s on 16 vCPUs (AMD EPYC).", "BoltzTraP2, band interpolation and Boltzmann transport, 3 runs (5 atoms, 4 bands): from 7 s (152 irreducible k-points) to 11 s (980 irreducible k-points) on 4 vCPUs (AMD EPYC), summing to 27 s.", "Together these used 11 vCPU-minutes."]}}